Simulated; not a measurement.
{"material": "amorphous Al₆₃Zr₃₇ oxide", "family": "amorphous high-κ oxides", "design": {"base": "Al", "second": "Zr", "second_percent": 37, "third": null, "third_percent": 0, "fourth": null, "fourth_percent": 0, "nitrogen": 0}, "nominal_atomic_percent": {"Al": 23.46, "O": 62.76, "Zr": 13.78}, "method": "One cell of this glass, which learned potentials quenched from the melt and DFT then relaxed. One cell's values scatter about the glass's. Springs kept the hot anions from pairing. So fast a quench leaves more disorder than a real glass has, and the composition may really crystallise or unmix. VASP then calculated the cells in r²SCAN+rVV10 at one k-point, without spin. A cell counts as relaxed if no force is over 0.15 eV/Å. A learned potential proposes how the ions follow a strain or a field, and directions in which it slides are pinned. That can leave one cell's modulus a fifth too high. The moduli are Voigt's averages, an upper bound. Neighbours are counted within 1.32 times the cation's usual distance to its three nearest anions, and their means are over the cations. The mean bond length averages each kind of bond's median. The formation energy is from the elements' crystals and molecules, whose runs had their own cutoff and k-meshes, with no correction. The electrons' responses are plain r²SCAN's. The spectrum is of independent electrons on a finer mesh, with the empty bands raised by HSE06's shift. Tauc's line is fitted where α is 30,000 to 200,000 per cm, and no gap is given where it ends well below the cells' lowest transitions. The index is at 633 nm, from ε∞ in a finite field, with that spectrum's dispersion.", "check_against_measurements": {"summary": "Against measurements on dense films and bulk glasses of oxides and oxynitrides, this method's mean error, and its root-mean-square error in a change, were: density 1% low and 5% (45 cases); Young's modulus 18% low and 21% (29 cases); index 1% high and 3% (34 cases); dielectric constant κ 3% low and 37% (76 cases); Tauc gap 13% low and 23% (31 cases, and 1 with no value). Over amorphous materials of all sorts, they were 1% high and 2% for 50 bond lengths, and 1% high and 13% for 53 coordination numbers. No formation energy or thermal conductivity was compared.", "properties": {"density": {"bar": "met", "least_change_taken_as_resolved": "12%"}, "Young's modulus": {"bar": "missed, with an error in a change of 21% (23% among films), against a bar of 11% and 64% for predicting no change", "least_change_taken_as_resolved": "26%"}, "refractive index": {"bar": "missed, with an error in a change of 4.1% among films, against a bar of 3.5% and 19% for predicting no change", "least_change_taken_as_resolved": "7%"}, "dielectric constant κ": {"bar": "missed, with an error in a change of 37% (45% among films), against a bar of 15% and 90% for predicting no change", "least_change_taken_as_resolved": "57%"}, "Tauc gap": {"bar": "missed, with an error in a change of 23%, against a bar of 9% and 39% for predicting no change", "least_change_taken_as_resolved": "26%"}, "mean bond length": {"bar": "missed, with an error in a change of 2.7% among films, against a bar of 2% and 22% for predicting no change", "least_change_taken_as_resolved": "4%"}, "mean coordination number": {"bar": "missed, with an error in a change of 13% (15% among films), against a bar of 10% and 69% for predicting no change", "least_change_taken_as_resolved": "17%"}}}, "known_limit": "In the comparison with measurements, five of nine films with much La or Zr had a calculated κ of 1.6 to 1.8 times the measured one, though two of LaLuO₃ had a third too little. So a rise in κ that comes from adding either may not be real.", "atoms_in_the_cell": {"Al": 24, "O": 64, "Zr": 14}, "density_g_per_cm3": 4.162, "youngs_modulus_gpa": 143.974, "mean_coordination": 5.237, "mean_bond_length_angstrom": 1.948, "formation_energy_ev_per_atom": -3.391, "bulk_modulus_gpa": 127.969, "shear_modulus_gpa": 54.848, "failures": [], "structure_from_the_learned_potential": {"cubic_cell_side_angstrom": 10.555, "positions_angstrom": {"Al": [[4.081, 3.426, 0.574], [5.291, 8.659, 10.221], [1.848, 1.391, 0.619], [9.954, 10.155, 1.536], [2.211, 1.29, 8.139], [5.454, 6.309, 3.01], [1.243, 4.23, 1.839], [7.583, 5.113, 0.826], [3.833, 2.033, 3.323], [4.644, 6.472, 5.552], [2.12, 4.332, 4.817], [10.218, 10.372, 7.511], [6.088, 0.157, 1.582], [6.076, 8.859, 4.043], [7.747, 0.996, 7.427], [2.182, 6.705, 2.989], [4.937, 1.72, 6.23], [8.435, 7.491, 2.664], [6.6, 3.177, 2.276], [1.513, 9.412, 10.017], [0.343, 7.507, 8.357], [10.227, 6.646, 0.812], [0.961, 1.576, 3.64], [1.962, 5.8, 7.092]], "O": [[2.902, 2.531, 10.181], [1.007, 4.52, 6.114], [1.289, 7.06, 1.493], [7.073, 1.36, 2.365], [6.717, 7.623, 2.858], [2.978, 5.314, 8.67], [0.526, 5.677, 8.344], [9.569, 1.423, 7.893], [2.081, 8.199, 3.835], [6.576, 8.432, 5.795], [4.699, 7.657, 4.263], [8.001, 2.027, 5.988], [1.176, 2.52, 2.103], [0.005, 9.298, 8.922], [6.25, 5.057, 1.94], [7.506, 3.309, 3.803], [3.725, 9.508, 6.184], [0.202, 4.898, 0.573], [3.78, 1.64, 7.553], [3.127, 0.978, 1.992], [1.127, 10.086, 1.105], [7.893, 3.362, 0.899], [3.781, 6.462, 2.239], [0.376, 2.205, 10.369], [6.027, 0.529, 7.042], [9.503, 3.807, 8.863], [9.006, 0.202, 0.134], [10.332, 2.207, 4.801], [1.492, 7.558, 6.871], [5.106, 9.889, 2.861], [5.726, 5.387, 4.617], [8.37, 9.877, 7.728], [6.665, 9.358, 0.581], [7.232, 1.724, 8.974], [5.264, 1.197, 0.447], [8.883, 4.547, 6.367], [9.157, 7.375, 4.217], [7.273, 5.51, 9.714], [9.321, 7.356, 7.319], [2.498, 2.735, 4.27], [9.949, 0.672, 2.896], [5.603, 3.282, 6.785], [2.687, 4.63, 0.777], [1.381, 0.184, 7.091], [2.219, 0.352, 9.62], [4.736, 3.095, 2.205], [4.905, 6.858, 10.092], [7.63, 9.965, 4.223], [1.497, 5.12, 3.348], [4.68, 6.98, 7.242], [6.857, 5.548, 7.247], [1.308, 2.777, 7.885], [8.771, 6.081, 1.669], [9.363, 8.495, 1.496], [9.526, 7.138, 9.785], [10.193, 9.675, 5.838], [1.916, 0.117, 4.057], [5.164, 3.715, 9.761], [3.129, 5.568, 5.606], [4.954, 1.584, 4.543], [1.763, 7.744, 9.563], [4.782, 9.919, 9.053], [3.615, 8.748, 0.685], [6.665, 8.232, 8.892]], "Zr": [[8.632, 8.43, 5.733], [3.015, 6.656, 0.176], [1.828, 9.283, 5.656], [8.326, 8.956, 9.695], [5.383, 5.449, 8.637], [7.0, 4.089, 5.645], [1.245, 4.002, 9.468], [5.198, 1.493, 9.11], [5.294, 9.014, 7.275], [8.944, 2.229, 10.076], [3.084, 9.586, 2.53], [8.324, 1.299, 4.021], [10.169, 3.031, 6.615], [8.704, 5.6, 8.214]]}}, "structure_relaxed_by_dft": {"cubic_cell_side_angstrom": 10.557, "positions_angstrom": {"Al": [[4.083, 3.421, 0.578], [5.299, 8.652, 10.227], [1.851, 1.385, 0.62], [9.95, 10.164, 1.531], [2.206, 1.284, 8.135], [5.453, 6.312, 3.007], [1.255, 4.228, 1.844], [7.581, 5.115, 0.825], [3.835, 2.03, 3.326], [4.644, 6.477, 5.551], [2.121, 4.33, 4.822], [10.211, 10.371, 7.507], [6.087, 0.164, 1.58], [6.071, 8.863, 4.033], [7.74, 0.998, 7.434], [2.187, 6.705, 2.986], [4.936, 1.734, 6.24], [8.438, 7.498, 2.664], [6.602, 3.181, 2.279], [1.512, 9.413, 10.014], [0.349, 7.504, 8.358], [10.236, 6.635, 0.814], [0.954, 1.575, 3.641], [1.966, 5.797, 7.097]], "O": [[2.893, 2.536, 10.187], [1.008, 4.517, 6.118], [1.291, 7.06, 1.492], [7.075, 1.365, 2.364], [6.72, 7.621, 2.857], [2.982, 5.319, 8.681], [0.53, 5.672, 8.341], [9.564, 1.42, 7.904], [2.084, 8.197, 3.834], [6.57, 8.449, 5.784], [4.702, 7.657, 4.26], [7.991, 2.035, 6.0], [1.182, 2.518, 2.106], [0.004, 9.297, 8.915], [6.25, 5.058, 1.942], [7.517, 3.311, 3.805], [3.709, 9.51, 6.19], [0.208, 4.892, 0.575], [3.777, 1.637, 7.558], [3.13, 0.976, 1.996], [1.125, 10.09, 1.099], [7.89, 3.367, 0.896], [3.787, 6.471, 2.236], [0.378, 2.195, 10.378], [6.023, 0.541, 7.047], [9.506, 3.808, 8.859], [9.004, 0.198, 0.128], [10.33, 2.197, 4.814], [1.486, 7.554, 6.87], [5.103, 9.897, 2.858], [5.729, 5.39, 4.618], [8.365, 9.878, 7.714], [6.67, 9.368, 0.581], [7.23, 1.715, 8.986], [5.253, 1.2, 0.449], [8.892, 4.555, 6.361], [9.161, 7.385, 4.219], [7.276, 5.518, 9.716], [9.324, 7.366, 7.328], [2.494, 2.729, 4.274], [9.951, 0.678, 2.893], [5.599, 3.295, 6.812], [2.699, 4.631, 0.788], [1.368, 0.186, 7.088], [2.228, 0.347, 9.614], [4.739, 3.089, 2.206], [4.909, 6.858, 10.091], [7.63, 9.965, 4.203], [1.51, 5.119, 3.35], [4.688, 6.981, 7.241], [6.862, 5.555, 7.241], [1.309, 2.775, 7.891], [8.773, 6.082, 1.671], [9.362, 8.503, 1.497], [9.542, 7.136, 9.792], [10.186, 9.683, 5.829], [1.909, 0.111, 4.047], [5.164, 3.715, 9.768], [3.137, 5.558, 5.616], [4.959, 1.599, 4.552], [1.767, 7.747, 9.561], [4.785, 9.913, 9.059], [3.621, 8.747, 0.679], [6.674, 8.23, 8.895]], "Zr": [[8.622, 8.436, 5.738], [3.021, 6.653, 0.169], [1.811, 9.283, 5.645], [8.336, 8.952, 9.697], [5.392, 5.437, 8.633], [7.002, 4.088, 5.651], [1.255, 3.998, 9.475], [5.2, 1.499, 9.113], [5.283, 9.02, 7.278], [8.951, 2.23, 10.075], [3.081, 9.582, 2.523], [8.325, 1.304, 4.027], [10.168, 3.033, 6.626], [8.706, 5.605, 8.207]]}}, "run_times": ["melt and quench on the learned potential PET-MAD-S 1.6 (with VASP's single points, to correct its pressure), 6 runs (102 atoms): 6,225 to 6,914 s each on 4 vCPUs (AMD EPYC).", "r²SCAN+rVV10 relaxation in VASP, 6 runs (102 atoms): 199 to 813 s each on 16 vCPUs (AMD EPYC, Intel Xeon).", "r²SCAN response to a field in VASP, 4 runs (102 atoms): 607 to 1,801 s each on 16 vCPUs (AMD EPYC, Intel Xeon).", "r²SCAN+rVV10 force constants in VASP, 4 runs (102 atoms): 371 to 607 s each on 16 vCPUs (AMD EPYC, Intel Xeon).", "r²SCAN+rVV10 elastic constants in VASP, with no result: 715 s on 16 vCPUs (Intel Xeon).", "HSE06 levels in VASP, 4 runs (102 atoms): 161 to 256 s each on 16 vCPUs (AMD EPYC, Intel Xeon).", "r²SCAN optical spectrum in VASP, 4 runs (102 atoms): 464 to 731 s each on 16 vCPUs (AMD EPYC).", "r²SCAN+rVV10 elastic constants in VASP, 5 runs (102 atoms): 540 to 772 s each on 16 vCPUs (AMD EPYC, Intel Xeon)."]}